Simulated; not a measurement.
{"property": "formation energy and charge levels of a defect in a 2D semiconductor or insulator", "host": "monolayer PtS₂ (1T)", "formula": "PtS2", "defect": "Ni on a site of Pt beside a vacancy on a site of S", "symbol": "Ni_Pt–v_S", "series": ["Atoms on a site of Pt, beside a vacancy on a site of S, in monolayer PtS₂, with what is put in changing", "Monolayers with Ni on the site of a cation beside a vacancy on the site of an anion, with the host changing"], "method": "Plane-wave PAW DFT in our DFT code, on a free-standing monolayer that repeats only in its plane, with no symmetry and no vibrations. r²SCAN+rVV10 made 67 rough relaxations in a cell of 36 sites at one k-point, from different sites, remade bonds, random moves and net spins, and from the lowest neutral shapes among 120 relaxations in a learned potential. The search had no starts from the learned potential PET-MAD. In 3,051 other cases its starts gave a neutral form over 0.1 eV (4% of a typical gap) below the other first starts' in 1.0%, and such a form of another defect in 2.4%. That test covered only neutral states. r²SCAN+rVV10 relaxed the lowest few at each charge in the main cell of 75 sites at Γ, and HSE06, which has no dispersion here, relaxed the lowest few of those, and each charge's shape at the next. r²SCAN+rVV10 also tried HSE06's lowest. rev-vdW-DF2 relaxed only r²SCAN+rVV10's lowest, or failing that HSE06's. Each of these three functionals has its own lattice, which is held. Forces were brought under 0.025 eV/Å. The charges from −2 to +2 were tried. The screened hybrid is a single point on HSE06's structure. It is r²SCAN with a share of exact exchange that follows the sheet's calculated screening, from 7% at short range to 100% at long range. Spin–orbit coupling is only in the values that name it, which are single points with any moment along the normal. Each listed charge's lowest state in the main cell was tested by our DFT code's search for lower electronic states. A charged cell is corrected to a lone defect by our own form of the dielectric-slab correction (after Komsa and others, Phys. Rev. X 4, 031044), with r²SCAN+rVV10's static polarisabilities and the far atoms' potentials.", "lab_check_and_known_error": "This kind missed its lab check for levels, sites and ionisation energies, and passed it for the type of doping. The levels were measured by tunnelling in Mo and W dichalcogenides on substrates, while these sheets are free, and are themselves uncertain by 0.1 to 0.35 eV. With spin–orbit shifts added, HSE06's one-electron levels missed 21 measured depths by 0.30 eV on average (14% of the gap, against a mark of 10%), mostly by being shallower, and ordered 87% of clearly different pairs rightly. Its charge transition levels missed 12 by 0.29 eV (15%), the screened hybrid's by 0.27 (14%), and both ordered only 55% rightly. HSE06 had the measured type of doping in 24 of 26 cases, and the site, shape or spin in 10 of 14, some of them measured on thicker crystals, and two hosts' ionisation energies missed by 3% on average. Before doubtful measurements were set aside those were 25 of 29, 10 of 15 and, for three hosts, 6%. No formation energy was checked against a measurement. In r²SCAN+rVV10, and mostly in Mo and W dichalcogenides, a cell about twice as large moved formation energies and levels by 0.02 eV on average (under 1% of the mean energy or gap), though a shallow carrier's can move by 0.2. In that functional VASP repeated 49 formation energies to 0.02 eV on average (0.7% of their mean size), and 99 levels to under 0.01 eV (0.3% of the gap). In 59 cases from across this kind, a search with three times the starts found an HSE06 state that was over 0.1 eV lower (4% of a typical gap) at 10 of 195 charges, by up to 0.85 eV, though at none in a Mo or W dichalcogenide.", "definitions": "A defect counts as named while its guests stay near their sites and no other atom leaves its own by most of a bond. Other defects of the same atoms, such as swaps, weren't searched in full. Charge transition levels are thermodynamic, between the lowest shapes and spins found at each charge, and include the weakly screened energy of charging a sheet in vacuum. Of the band gaps, only the screened hybrid's and G₀W₀'s have that energy too, so a level just beyond another method's edge (a negative depth) can be inside a free sheet's gap. The screened hybrid's depths can be a few tenths of an eV too large, as its gap is mostly wider than G₀W₀'s and lacks spin–orbit coupling. A substrate or a dielectric would narrow the gap, and make donors and acceptors shallower. A carrier spreads over the cell if its mean weight on the outer half of the atoms is over 60% of that on all. A charge that is only such a carrier isn't counted, and a method that doesn't hold a charge has no value for its levels. A defect that is positive at mid-gap acts as a donor, and one that is negative as an acceptor, while a neutral one may still be a deep trap. There two charges are given where a level lies within 0.1 eV, and a neutral defect's spread carrier counts as given up. The screening length is 2π times the in-plane polarisability. One-electron levels are Kohn–Sham eigenvalues above that method's valence band, aligned by the far atoms with no charge correction. They're among the ten bands on either side of the last filled one, less those that spread over the cell. Without spin or spin–orbit coupling each holds two electrons. HSE06's solid reservoirs have r²SCAN+rVV10's cells, which are scaled to its own minimum unless they hold layers, chains or molecules. In a limit that is rich in one of the host's elements, the monolayer sets the other's, and no further compound is considered. A method in which the monolayer is unstable against its elements has no such limits. Heights count from the bent sheet, and nearest atoms are in Å from the defect's middle, with z along the normal. Moments are Hirshfeld's. A small v is a vacancy.", "notes": ["HSE06 suits metals poorly, so its formation energies that rest on metallic Pt are less sure, though the levels don't rest on that. In HSE06, r²SCAN+rVV10 and rev-vdW-DF2 that metal has a cohesion of about 4.9, 6.1 and 5.9 eV an atom.", "The functionals differ over magnetic metals, and HSE06 suits them least, so formation energies from metallic Ni are less sure, though the levels don't rest on that. In HSE06, r²SCAN+rVV10 and rev-vdW-DF2 that metal has 0.9, 0.7 and 0.6 μB, and a cohesion of 3.4, 4.8 and 4.9 eV an atom.", "Ni_Pt–v_S(0) has opposed moments in HSE06, which favours them, so it may be a broken-symmetry stand-in for the true spin state. Its largest moment is 0.9 μB there, and 0.0 in r²SCAN+rVV10, where a search found a state only 14 meV lower, probably with moments.", "Ni_Pt–v_S(-1) has opposed moments in HSE06, which favours them, so it may be a broken-symmetry stand-in for the true spin state. Its largest moment is 0.9 μB there, and 0.7 in r²SCAN+rVV10.", "Ni_Pt–v_S(-2) has opposed moments in HSE06, which favours them, so it may be a broken-symmetry stand-in for the true spin state. Its largest moment is 1.5 μB there, and 0.7 in r²SCAN+rVV10.", "In HSE06 the level to the charge +2 lies well inside the valence band, and isn't listed."], "host_values": {"lattice_constants_Å": {"HSE06": [3.525], "r²SCAN+rVV10": [3.524], "rev-vdW-DF2": [3.551]}, "bonds_in_HSE06_Å": {"Pt–S": [2.38]}, "band_gap_eV": {"HSE06": 2.69, "screened hybrid": 3.16, "r²SCAN+rVV10": 2.06, "rev-vdW-DF2": 1.76, "r²SCAN+rVV10 with spin–orbit coupling": 2.02, "G₀W₀ from r²SCAN, on HSE06's structure": 3.03}, "valence_band_from_the_vacuum_eV": {"HSE06": -7.02, "screened hybrid": -7.26, "r²SCAN+rVV10": -6.68, "rev-vdW-DF2": -6.56, "r²SCAN+rVV10 with spin–orbit coupling": -6.6}, "static_screening_length_in_r²SCAN+rVV10_Å": 37.1, "carriers_trapped_by_the_perfect_sheet": {"about": "In the same cells and methods, the sheet with no defect was searched for a pair of holes or of electrons that traps itself, from joined atoms and broken bonds, and in HSE06 for a single carrier, from a few distortions. A positive depth means that they are lower trapped than in the band, and a negative one that the state is metastable. No barrier to trapping was calculated, and none of this was checked against a measurement.", "states": [{"carriers": "an electron", "structure_in_HSE06": "No bond is made or broken. The largest moment is 0.37 μB, on Pt.", "transition": "(0/-1)", "below_the_conduction_band_eV": {"HSE06": -0.29, "screened hybrid": 0.0}}, {"carriers": "a hole", "structure_in_HSE06": "No bond is made or broken. The largest moment is 0.27 μB, on S.", "transition": "(+1/0)", "above_the_valence_band_eV": {"HSE06": -0.38}}]}, "formation_energy_eV_per_formula_unit": {"HSE06": -1.43, "r²SCAN+rVV10": -1.1, "rev-vdW-DF2": -0.99}}, "formation_energy_when_neutral_eV": {"from fcc Ni, fcc Pt and α-S": {"HSE06": 2.32, "r²SCAN+rVV10": 2.24, "rev-vdW-DF2": 2.06}, "on the two limits": "They are lower bounds, since a guest's own compounds with the host's elements may form first, which can raise them by several eV.", "Pt-rich, with Ni from fcc Ni": {"HSE06": 1.6, "r²SCAN+rVV10": 1.69, "rev-vdW-DF2": 1.57}, "S-rich, with Ni from fcc Ni": {"HSE06": 0.88, "r²SCAN+rVV10": 1.14, "rev-vdW-DF2": 1.07}}, "energy_to_part_it_into_its_two_neutral_defects_eV": {"HSE06": 0.6, "r²SCAN+rVV10": 0.24, "rev-vdW-DF2": 0.23}, "charge_with_the_Fermi_level_at_mid_gap": {"HSE06": "0", "screened hybrid": "0", "r²SCAN+rVV10": "0", "rev-vdW-DF2": "0"}, "charges_stable_within_the_gap": {"HSE06": [1, 0, -1], "screened hybrid": [1, 0, -1]}, "charge_transition_levels": [{"transition": "(+1/0)", "from_the_vacuum_eV": {"HSE06": -6.53, "screened hybrid": -6.56, "r²SCAN+rVV10": -6.48, "rev-vdW-DF2": -6.5, "r²SCAN+rVV10 with spin–orbit coupling": -6.47}, "above_the_valence_band_eV": {"HSE06": 0.49, "screened hybrid": 0.7, "r²SCAN+rVV10": 0.2, "rev-vdW-DF2": 0.06, "r²SCAN+rVV10 with spin–orbit coupling": 0.13}, "below_the_conduction_band_eV": {"HSE06": 2.2, "screened hybrid": 2.46, "r²SCAN+rVV10": 1.86, "rev-vdW-DF2": 1.7, "r²SCAN+rVV10 with spin–orbit coupling": 1.88}}, {"transition": "(0/-1)", "from_the_vacuum_eV": {"HSE06": -5.35, "screened hybrid": -5.33, "r²SCAN+rVV10": -5.23, "rev-vdW-DF2": -5.12, "r²SCAN+rVV10 with spin–orbit coupling": -5.22}, "above_the_valence_band_eV": {"HSE06": 1.67, "screened hybrid": 1.93, "r²SCAN+rVV10": 1.45, "rev-vdW-DF2": 1.44, "r²SCAN+rVV10 with spin–orbit coupling": 1.38}, "below_the_conduction_band_eV": {"HSE06": 1.02, "screened hybrid": 1.23, "r²SCAN+rVV10": 0.61, "rev-vdW-DF2": 0.32, "r²SCAN+rVV10 with spin–orbit coupling": 0.63}}, {"transition": "(-1/-2)", "from_the_vacuum_eV": {"HSE06": -4.18, "screened hybrid": -3.97, "r²SCAN+rVV10": -3.96, "rev-vdW-DF2": -3.98, "r²SCAN+rVV10 with spin–orbit coupling": -3.92}, "above_the_valence_band_eV": {"HSE06": 2.84, "screened hybrid": 3.29, "r²SCAN+rVV10": 2.72, "rev-vdW-DF2": 2.59, "r²SCAN+rVV10 with spin–orbit coupling": 2.68}, "below_the_conduction_band_eV": {"HSE06": -0.15, "screened hybrid": -0.13, "r²SCAN+rVV10": -0.66, "rev-vdW-DF2": -0.83, "r²SCAN+rVV10 with spin–orbit coupling": -0.66}, "notes_on_the_results": {"caution": ["In HSE06 and the screened hybrid the perfect sheet's own level for trapped electrons is deeper than this one or within 0.2 eV of it, so in this step the defect holds them little better, if at all."]}}], "agreement_of_the_methods": "HSE06, r²SCAN+rVV10 and rev-vdW-DF2 agree on the sign of the formation energy from the elements, and span 0.26 eV, or 11% of the largest. HSE06, screened hybrid, r²SCAN+rVV10 and rev-vdW-DF2 agree on its charge at mid-gap. From the vacuum, the 4 functionals' (+1/0) levels span 0.08 eV, or 3% of HSE06's gap. From the vacuum, the 4 functionals' (0/-1) levels span 0.23 eV, or 9% of HSE06's gap. From the vacuum, the 4 functionals' (-1/-2) levels span 0.22 eV, or 8% of HSE06's gap.", "states": [{"charge": 1, "method": "HSE06", "net_spin_μB": 1, "structure": "One Ni lies 0.05 Å along the normal and 0.10 Å sideways from a site of Pt, with 5 S at 2.26 (×4) and 2.36 Å. A site of S is empty, and around it Pt–Pt is 3.52 Å, against 3.53 Å in the perfect sheet. The two sites are 2.38 Å apart.", "largest_moments_μB": ["Ni 0.85", "S 0.18"], "Bader_charges_e": ["Ni +0.74"], "one_electron_levels_in_the_gap_eV": {"HSE06": ["0.01: up, filled, 83% on S, 17% on Pt", "0.04: up, filled, 79% on S, 18% on Pt", "0.29: up, filled, 80% on S, 10% on Pt, 9% on Ni", "1.24: up, empty, 58% on S, 38% on Pt", "1.80: up, empty, 55% on S, 35% on Pt, 10% on Ni", "2.25: up, empty, 62% on S, 22% on Pt, 16% on Ni", "0.01 (×2): down, filled, 84% on S, 16% on Pt", "1.10: down, empty, 60% on S, 36% on Pt", "1.95: down, empty, 53% on S, 45% on Pt", "2.62: down, empty, 45% on S, 31% on Ni, 24% on Pt"], "r²SCAN+rVV10 with spin–orbit coupling": ["0.24: filled", "0.52: empty", "0.77: empty", "1.23: empty", "1.26: empty", "1.40: empty", "1.64: empty", "1.84: empty"]}, "charge_correction_eV": 0.77, "nearest_atoms": ["Ni 0.00 -1.07 -0.06", "S 1.67 0.02 -1.14", "S -1.67 0.02 -1.14", "S 1.67 -1.97 1.17", "S -1.67 -1.97 1.17", "S 0.00 -3.06 -1.32", "Pt -1.76 2.08 -0.03", "Pt 1.76 2.08 -0.03", "S 0.00 3.09 -1.23", "Pt 1.74 -4.01 -0.04", "Pt -1.74 -4.01 -0.04", "S 3.47 1.06 1.23", "S -3.47 1.06 1.23", "S -1.75 4.09 1.22", "S 1.75 4.09 1.22", "Pt 3.49 -0.97 0.01", "Pt -3.49 -0.97 0.01"], "next_states_found": [{"higher_by_eV": {"HSE06": 0.73}, "net_spin_μB": 3, "structure": "One Ni lies 0.10 Å along the normal and 0.18 Å sideways from a site of Pt, with 5 S at 2.23 (×3), 2.26 and 2.35 Å. A site of S is empty, and around it Pt–Pt is 3.45 Å, against 3.53 Å in the perfect sheet. The two sites are 2.37 Å apart."}]}, {"charge": 0, "method": "HSE06", "net_spin_μB": 0, "structure": "One Ni lies 0.06 Å along the normal and 0.08 Å sideways from a site of Pt, with 5 S at 2.25 (×2), 2.27 (×2) and 2.37 Å. A site of S is empty, and around it Pt–Pt is 3.41 Å, against 3.53 Å in the perfect sheet. The two sites are 2.38 Å apart.", "largest_moments_μB": ["Ni 0.87", "Pt -0.18", "S -0.17", "S 0.17", "Pt -0.17", "S -0.16", "S -0.07"], "Bader_charges_e": ["Ni +0.76"], "one_electron_levels_in_the_gap_eV": {"HSE06": ["0.00: up, filled, 84% on S, 15% on Pt", "0.03: up, filled, 78% on S, 21% on Pt", "0.10: up, filled, 78% on S, 19% on Pt", "0.34: up, filled, 79% on S, 11% on Pt, 10% on Ni", "1.63: up, empty, 56% on S, 41% on Pt", "2.12: up, empty, 60% on S, 20% on Ni, 19% on Pt", "2.45: up, empty, 57% on S, 38% on Pt, 5% on Ni", "0.01 (×2): down, filled, 82% on S, 17% on Pt", "0.65: down, filled, 63% on S, 34% on Pt", "1.80: down, empty, 52% on S, 47% on Pt"], "r²SCAN+rVV10 with spin–orbit coupling": ["0.06 (×2): filled", "0.50 (×2): filled", "1.17 (×2): empty", "1.53 (×2): empty", "1.85 (×2): empty"]}, "nearest_atoms": ["Ni 0.00 -1.06 -0.08", "S 1.65 0.02 -1.17", "S -1.65 0.02 -1.17", "S 1.67 -1.97 1.16", "S -1.67 -1.97 1.16", "Pt 1.70 2.07 -0.03", "Pt -1.71 2.07 -0.04", "S 0.00 -3.08 -1.33", "S 0.00 3.09 -1.26", "Pt 1.74 -4.02 -0.04", "Pt -1.74 -4.02 -0.04", "S -3.44 1.05 1.23", "S 3.44 1.05 1.23", "Pt 3.47 -0.98 -0.01", "Pt -3.47 -0.98 -0.01", "S -1.73 4.09 1.20", "S 1.73 4.09 1.20"], "next_states_found": [{"higher_by_eV": {"HSE06": 0.13}, "net_spin_μB": 2, "structure": "One Ni lies 0.07 Å along the normal and 0.11 Å sideways from a site of Pt, with 5 S at 2.26 (×4) and 2.38 Å. A site of S is empty, and around it Pt–Pt is 3.41 Å, against 3.53 Å in the perfect sheet. The two sites are 2.37 Å apart."}]}, {"charge": -1, "method": "HSE06", "net_spin_μB": 1, "structure": "One Ni lies 0.06 Å along the normal and 0.10 Å sideways from a site of Pt, with 5 S at 2.25 (×2), 2.27 (×2) and 2.39 Å. A site of S is empty, and around it Pt–Pt is 3.41 Å, against 3.53 Å in the perfect sheet. The two sites are 2.38 Å apart.", "largest_moments_μB": ["Ni 0.92", "Pt 0.34", "Pt -0.33", "S 0.33", "S -0.30", "S 0.17", "S -0.05"], "Bader_charges_e": ["Ni +0.79"], "one_electron_levels_in_the_gap_eV": {"HSE06": ["0.03: up, filled, 77% on S, 21% on Pt", "0.09: up, filled, 78% on S, 21% on Pt", "0.17: up, filled, 74% on S, 23% on Pt", "0.32: up, filled, 80% on S, 11% on Pt, 9% on Ni", "0.84: up, filled, 61% on S, 36% on Pt", "2.24: up, empty, 60% on S, 21% on Ni, 19% on Pt", "2.44: up, empty, 56% on S, 39% on Pt", "0.01 (×2): down, filled, 72% on S, 26% on Pt", "0.10 (×2): down, filled, 77% on S, 21% on Pt", "0.78: down, filled, 61% on S, 36% on Pt", "2.35: down, empty, 51% on S, 43% on Pt, 6% on Ni"], "r²SCAN+rVV10 with spin–orbit coupling": ["0.05: filled", "0.11 (×2): filled", "0.20 (×2): filled", "0.44: filled", "0.75: filled", "0.93: filled", "1.63: empty", "1.68: empty", "1.83: empty", "1.90: empty"]}, "charge_correction_eV": 0.8, "nearest_atoms": ["Ni 0.00 -1.07 -0.08", "S 1.64 0.02 -1.16", "S -1.64 0.02 -1.16", "S 1.68 -1.96 1.16", "S -1.68 -1.97 1.16", "Pt 1.71 2.07 -0.02", "Pt -1.70 2.07 -0.02", "S 0.00 -3.10 -1.32", "S 0.00 3.08 -1.22", "Pt -1.74 -4.02 -0.03", "Pt 1.74 -4.02 -0.03", "S -3.46 1.06 1.22", "S 3.47 1.07 1.21", "Pt -3.47 -0.97 -0.01", "Pt 3.48 -0.96 -0.01", "S -1.74 4.10 1.19", "S 1.75 4.10 1.18"], "next_states_found": [{"higher_by_eV": {"HSE06": 0.19}, "net_spin_μB": 3, "structure": "One Ni lies 0.06 Å along the normal and 0.12 Å sideways from a site of Pt, with 5 S at 2.25 (×2), 2.27 (×2) and 2.38 Å. A site of S is empty, and around it Pt–Pt is 3.49 Å, against 3.53 Å in the perfect sheet. The two sites are 2.38 Å apart."}]}, {"charge": -2, "method": "HSE06", "net_spin_μB": 2, "structure": "One Ni lies 0.11 Å along the normal and 0.10 Å sideways from a site of Pt, with 5 S at 2.35 (×2), 2.38 and 2.42 (×2) Å. A site of S is empty, and around it Pt–Pt is 3.47 Å, against 3.53 Å in the perfect sheet. The two sites are 2.38 Å apart.", "largest_moments_μB": ["Ni 1.53", "Pt 0.38", "Pt -0.34", "S 0.32", "S -0.30", "S 0.09", "S 0.08"], "Bader_charges_e": ["Ni +0.87"], "one_electron_levels_in_the_gap_eV": {"HSE06": ["0.01 (×2): up, filled, 76% on S, 22% on Pt", "0.08: up, filled, 65% on S, 34% on Pt", "0.12: up, filled, 83% on S, 16% on Pt", "0.29: up, filled, 73% on S, 23% on Pt", "0.33: up, filled, 70% on S, 25% on Pt, 5% on Ni", "0.50: up, filled, 78% on S, 14% on Pt, 8% on Ni", "0.98: up, filled, 61% on S, 35% on Pt", "1.20: up, filled, 75% on S, 13% on Ni, 12% on Pt", "2.52: up, empty, 53% on S, 46% on Pt", "0.03 (×2): down, filled, 75% on S, 24% on Pt", "0.11: down, filled, 66% on S, 31% on Pt", "0.21: down, filled, 81% on S, 16% on Pt", "0.37: down, filled, 72% on S, 22% on Pt, 6% on Ni", "0.43: down, filled, 70% on S, 23% on Pt, 7% on Ni", "0.92: down, filled, 61% on S, 36% on Pt", "2.50: down, empty, 52% on S, 46% on Pt"], "r²SCAN+rVV10 with spin–orbit coupling": ["0.09 (×3): filled", "0.11: filled", "0.16 (×2): filled", "0.27 (×2): filled", "0.37 (×2): filled", "0.54: filled", "0.95: filled", "1.14: filled", "1.33: filled", "1.85: empty", "1.92: empty", "1.98: empty"]}, "charge_correction_eV": 3.25, "nearest_atoms": ["Ni 0.00 -1.07 -0.13", "S 0.00 -3.11 -1.29", "S -1.75 0.06 -1.23", "S 1.76 0.07 -1.24", "Pt 1.73 2.09 -0.06", "Pt -1.74 2.08 -0.06", "S 1.78 -1.99 1.22", "S -1.78 -2.00 1.23", "S 0.00 3.08 -1.24", "Pt 1.75 -4.02 -0.01", "Pt -1.75 -4.02 -0.01", "S 3.48 1.07 1.18", "S -3.47 1.07 1.19", "Pt 3.50 -0.96 -0.02", "Pt -3.49 -0.97 -0.01", "S -1.74 4.11 1.18", "S 1.75 4.11 1.17"], "next_states_found": [{"higher_by_eV": {"HSE06": 0.19}, "net_spin_μB": 4, "structure": "One Ni lies 0.11 Å along the normal and 0.12 Å sideways from a site of Pt, with 5 S at 2.35, 2.37 (×2) and 2.42 (×2) Å. A site of S is empty, and around it Pt–Pt is 3.53 Å, against 3.53 Å in the perfect sheet. The two sites are 2.38 Å apart."}, {"higher_by_eV": {"HSE06": 0.22}, "net_spin_μB": 2, "structure": "One Ni lies 0.05 Å along the normal and 0.09 Å sideways from a site of Pt, with 5 S at 2.24 (×2), 2.27 (×2) and 2.40 Å. A site of S is empty, and around it Pt–Pt is 3.37 Å, against 3.53 Å in the perfect sheet. The two sites are 2.37 Å apart."}]}], "run_times": ["r²SCAN+rVV10 single point in our DFT code (36 atoms): 13 s on 4 vCPUs (AMD EPYC).", "r²SCAN+rVV10 rough relaxations of the search, up to eight in turn, in our DFT code, 17 runs (35 atoms): 39 to 961 s each on 4 vCPUs (AMD EPYC 9755).", "relaxations with a learned potential, and not DFT (35 atoms): 7 s on one shared H100.", "r²SCAN+rVV10 single point in our DFT code, 7 runs (74 to 75 atoms): 23 to 158 s each on 16 vCPUs (AMD EPYC, AMD EPYC 9755, Intel Xeon 6975P-C).", "r²SCAN+rVV10 relaxation in our DFT code, 12 runs (74 atoms): 73 to 275 s each on 16 vCPUs (AMD EPYC 9755, Intel Xeon 6975P-C, Intel Xeon Platinum 8259CL, Intel Xeon Platinum 8488C).", "HSE06 single point in our DFT code (75 atoms): 12 s on one H200.", "HSE06 relaxation in our DFT code, 16 runs (74 atoms): 12 to 35 s each on one H100.", "HSE06 search for a lower electronic state in our DFT code, 5 runs (74 atoms): 29 to 51 s each on one H100.", "r²SCAN+rVV10 search for a lower electronic state in our DFT code, 5 runs (74 atoms): 239 to 853 s each on 16 vCPUs (AMD EPYC 9755, Intel Xeon 6975P-C).", "screened hybrid single point in our DFT code (75 atoms): 20 s on one H200.", "screened hybrid single point with a search for a lower electronic state in our DFT code, 5 runs (74 atoms): 64 to 87 s each on one H100.", "rev-vdW-DF2 single point in our DFT code (75 atoms): 12 s on 16 vCPUs (AMD EPYC).", "rev-vdW-DF2 relaxation with a search for a lower electronic state in our DFT code, 5 runs (74 atoms): 42 to 216 s each on 16 vCPUs (AMD EPYC 9755, Intel Xeon 6975P-C).", "r²SCAN+rVV10 spin–orbit single point in our DFT code (75 atoms): 12 s on one H200.", "r²SCAN+rVV10 spin–orbit single point with a search for a lower electronic state in our DFT code, 5 runs (74 atoms): 14 to 32 s each on one H100."]}